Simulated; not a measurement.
{"formula": "Mn3RhPt4", "space_group": "Cmmm", "property": "electric field gradients and quadrupole couplings", "method": {"name": "r²SCAN", "program": "dft", "known_error": "These runs use the DFT code's usual PAW data, as the ground state did."}, "notes": ["The gradients are for atoms at rest. Vzz is the tensor's principal value of largest size. A coupling is the size of eQVzz/h, for the isotope's tabulated quadrupole moment Q (Stone, IAEA, INDC(NDS)-0833, 2021). A site's number counts its element's sites in the structure's order.", "Spin–orbit coupling is left out, which can move the gradients at and beside Pt. In our tests it moved some heavy elements' by next to nothing, and Bi's in Bi₂Se₃ by over half.", "The gradients are those of the magnetic state, whose order, uneven filling of the orbitals or slight distortion can give a site a gradient or an asymmetry that the structure's symmetry forbids. Where it makes a site's atoms differ, the largest is given. An NQR line leaves out the hyperfine field of that order, which would split it.", "The remaining notes are on the crystal's structure and ground state.", "r²SCAN can give a metal moments that are too large, or that the real one lacks, and can choose the wrong order.", "r²SCAN's large moments on Mn made several metals' volumes over 5% too large in our tests."], "caution": "Some of these results are doubtful; see the notes after them.", "values": {"sites": {"Mn1": {"Vzz_1e21_V_per_m2": 2.37, "asymmetry": 0.52, "isotope": "55Mn", "quadrupole_coupling_size_MHz": 18.9, "highest_NQR_line_MHz": 5.41}, "Mn2": {"Vzz_1e21_V_per_m2": -0.55, "asymmetry": 0.48, "isotope": "55Mn", "quadrupole_coupling_size_MHz": 4.38, "highest_NQR_line_MHz": 1.26}, "Rh": {"Vzz_1e21_V_per_m2": -0.6, "asymmetry": 0.71}, "Pt1": {"Vzz_1e21_V_per_m2": 8.93, "asymmetry": 0.45, "Vzz_axis": "at 21° to its shortest bond (to Mn)"}, "Pt2": {"Vzz_1e21_V_per_m2": 5.62, "asymmetry": 0.82, "Vzz_axis": "along a"}}}, "structure": {"cell": {"a": 7.619, "b": 7.837, "c": 3.917}, "sites": [["Mn", "2a", 0, 0, 0], ["Mn", "4j", 0, 0.2625, 0.5], ["Rh", "2b", 0.5, 0, 0], ["Pt", "4e", 0.25, 0.25, 0], ["Pt", "4h", 0.2407, 0, 0.5]], "relaxed_in": "r²SCAN", "starting_structure": "a calculated one from the Open Quantum Materials Database"}, "ground_state": {"method": "r²SCAN", "program": "dft", "energy_above_hull_meV_per_atom": 22, "magnetic_order": "ferrimagnetic"}, "notes_on_the_results": {"notes": ["By Löwdin's projections in the DFT code, Pt1's d orbitals hold 9.05 electrons, and dxy + dx²−y² − (dxz + dyz)/2 − dz² is −0.09, with z along the axis of Vzz; Pt2's d orbitals hold 9.05 electrons, and dxy + dx²−y² − (dxz + dyz)/2 − dz² is −0.07, with z along the axis of Vzz. These counts move charge from anions to cations, so they compare only between sites with like neighbours, and to about 0.03 electron. A positive imbalance makes Vzz more positive, but uneven p orbitals, which aren't counted, often outweigh it.", "The gradient at Pt1 and Pt2 is what is left of large parts that cancel.", "At Mn1, Mn2 and Rh, a coarser mesh of k-points may change the gradient by up to a quarter, or by 0.04 × 10²¹ V/m² where it is small.", "We haven't compared a gradient at Pt1 and Pt2 with measurement, so the known error doesn't cover it.", "Where the asymmetry is near 1, Vzz's sign and axis say little."]}, "run_times": {"this_property": ["r²SCAN single point with electric field gradients (8 atoms, 3,388 k-points, spin-polarised): 52 s on 16 vCPUs (Intel Xeon).", "r²SCAN single point with electric field gradients on a coarser k-mesh as a check (8 atoms, 1,584 k-points, spin-polarised): 62 s on 16 vCPUs (Intel Xeon).", "r²SCAN single point (8 atoms, 800 k-points, spin-polarised): 35 s on 16 vCPUs (AMD EPYC).", "Together these used 40 vCPU-minutes."]}}